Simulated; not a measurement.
{"formula": "Y2MgGe2", "space_group": "P4/mbm", "property": "relaxed structure and formation energy", "method": {"name": "r²SCAN", "program": "dft", "known_error": "On alloys and other crystals with few anions or none in our tests, it missed measured formation enthalpies by 0.05 eV per atom and volumes by 1.5% on average."}, "notes": ["A learned potential took the relaxation's first steps, and DFT finished it. No distortion of lower symmetry was looked for, except any that an order of spins or orbitals brings, so the crystal may be unstable against one.", "The hull is built from a list of measured and predicted phases of these elements, in the same method. Most of those were relaxed by a learned potential and then loosely by DFT, which in a few left the potential's cell as it was.", "In our tests the cohesive energies of 22 transition metals missed by 0.4 eV per atom on average, and a compound carries its elements' errors in proportion.", "The states at the Fermi level are averaged over about 0.1 eV.", "The formation energy is relative to hcp Y (ferromagnetic in r²SCAN, unlike the real metal; the moments lower it by about 40 meV per atom), hcp Mg and diamond Ge.", "Our list of phases has no other structure of this formula, so none was compared."], "values": {"formation_energy_eV_per_atom": -0.88, "energy_above_hull_meV_per_atom": 0, "cohesive_energy_eV_per_atom": 4.42, "band_gap_eV": 0.0, "states_at_fermi_level_per_eV_per_atom": 0.25, "unenhanced_sommerfeld_coefficient_mJ_per_K2_per_mol_of_atoms": 0.59, "density_g_per_cm3": 5.16, "volume_Å3_per_atom": 22.38, "magnetic_order": "none", "dimensions_of_bonding": 3, "is_polar": false, "nearest_neighbours_Å": {"Ge–Ge": 2.52, "Mg–Ge": 2.88, "Y–Ge": 2.95}, "neighbours": {"Y": "6 Ge (2 at 2.95 and 4 at 3.07 Å), 4 Mg at 3.41 Å and 1 Y at 3.66 Å", "Mg": "4 Ge at 2.88 Å and 8 Y at 3.41 Å", "Ge": "1 Ge at 2.52 Å, 2 Mg at 2.88 Å and 6 Y (2 at 2.95 and 4 at 3.07 Å)"}, "lowest_mixture_of_other_formulas": [{"formula": "Y4MgGe4", "space_group": "Pnma", "share_of_atoms": 0.6, "formation_energy_eV_per_atom": -0.92, "structure_is_by_analogy": true}, {"formula": "YMgGe", "space_group": "I4/mmm", "share_of_atoms": 0.4, "formation_energy_eV_per_atom": -0.754, "structure_is_by_analogy": true}], "energy_above_that_mixture_meV_per_atom": -26}, "structure": {"cell": {"a": 7.264, "c": 4.242}, "sites": [["Y", "4g", 0.178, 0.678, 0], ["Mg", "2b", 0, 0, 0.5], ["Ge", "4h", 0.3775, 0.8775, 0.5]], "relaxed_in": "r²SCAN", "before_relaxation": {"source": "a calculated one from the Materials Project", "space_group": "P4/mbm", "cell": {"a": 7.26, "c": 4.239}, "sites": [["Y", "4g", 0.1778, 0.6778, 0], ["Mg", "2b", 0, 0, 0.5], ["Ge", "4h", 0.3773, 0.8773, 0.5]]}}, "notes_on_the_results": {"notes": ["The relaxed crystal is itself among the listed phases, one from the Materials Project, and the Materials Project or the COD lists a sample in its space group.", "No lower state came from starting with parallel spins.", "Its electrons could fill whole bands, but these overlap the next by at least 0.80 eV."]}, "run_times": {"relaxation_and_ground_state": ["r²SCAN single point, 5 runs (10 atoms): from 12 s (384 k-points) to 22 s (160 k-points, spin-polarised, light settings) on 4 vCPUs, summing to 83 s.", "r²SCAN relaxation (10 atoms, 160 k-points, 4 steps): 21 s on 4 vCPUs (AMD EPYC).", "r²SCAN single point with band energies (10 atoms, 192 k-points, bands at 128 k-points): 9 s on 16 vCPUs (AMD EPYC).", "Together these used 9.3 vCPU-minutes."]}}